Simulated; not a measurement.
{"formula": "Sr2ScIr4Ge3", "space_group": "P-4m2", "property": "orbital make-up of the electronic states", "method": {"name": "r²SCAN, with Löwdin's projections of the states", "program": "our DFT code", "known_error": "In our tests on 61 crystals, our DFT code and VASP agreed within 0.05 eV on a centre and 1 point on a share nine times in ten, but another choice of orbitals often changes a share by 10 to 60% of itself, and typically moves a centre by 0.1 eV, or by 0.3 for an early metal's d and 0.7 for a metal's p."}, "notes": ["Our DFT code projects the states on free atoms' orbitals, made orthogonal by Löwdin's method, and our own script averages over energy, so counts and shares are approximate.", "A shell's centre is the mean energy of the middle 80% of its filled states, over all its element's atoms, and its marks are the means around their 10% and 90% points. Its count includes its share of the bonds, so a formally empty shell has one too.", "Energies are from the Fermi level, and states are counted down to −12 eV, or −17 for Sc 3d, Ge 4s and Ge 4p. A shell may have gaps between its marks, so its centre is a mean and needn't be a level. Weight in a distant band can pull a mark far out, and the centre too.", "Densities of states are of both spins, and are converged to about 5%, except beside narrow peaks and in dips. Those at the Fermi level are averaged over about 0.1 eV, so beside a steep edge they take in its tail.", "The rest of the states lies in shells that aren't named, such as most elements' outer s, or in no orbital, as between the atoms. Most metals' empty p shells aren't projected on, so their neighbours' counts and shares take in part of that weight.", "The empty d shell of Sr is projected on for the shares, and not for the counts.", "The d shells of Sr and Sc are wide enough to take in part of the neighbours' states, so their weight in the filled states and at the Fermi level can be too high.", "These states are calculated without spin–orbit coupling, which would split Ir 5d."], "structure": {"cell": {"a": 4.206, "c": 10.929}, "sites": [["Sr", "2g", 0, 0.5, 0.2609], ["Sc", "1a", 0, 0, 0], ["Ir", "1c", 0.5, 0.5, 0.5], ["Ir", "1d", 0, 0, 0.5], ["Ir", "2g", 0, 0.5, 0.8571], ["Ge", "1b", 0.5, 0.5, 0], ["Ge", "2g", 0, 0.5, 0.6212]], "relaxed_in": "r²SCAN", "starting_structure": "a calculated one from the Alexandria database"}, "values": {"filled_shells": {"Sc 3d": {"electrons_per_atom": 1.8, "centre_eV": -2.7, "lower_mark_eV": -5.3, "upper_mark_eV": -0.5}, "Ir 5d": {"electrons_per_atom": 8.3, "centre_eV": -2.81, "lower_mark_eV": -4.8, "upper_mark_eV": -1.4}, "Ge 4s": {"electrons_per_atom": 1.5, "centre_eV": -9.45, "lower_mark_eV": -10.5, "upper_mark_eV": -4.4}, "Ge 4p": {"electrons_per_atom": 3.0, "centre_eV": -3.86, "lower_mark_eV": -5.7, "upper_mark_eV": -1.0}}, "states_at_the_fermi_level_per_eV_per_atom": 0.42, "mean_states_per_eV_per_atom_in_ranges_from_the_fermi_level": {"−1.5 to 0 eV": 0.45, "−0.3 to 0 eV": 0.42, "0 to 0.3 eV": 0.44, "0 to 1.5 eV": 0.55}, "shares_at_the_fermi_level_percent": {"Ir 5d": 32, "Ge 4p": 19, "Sr 4d": 19, "Sc 3d": 11, "Ge 4s": 3, "the rest": 16}, "states_at_the_fermi_level_per_eV_per_atom_of_its_element": {"Sr 4d": 0.4, "Sc 3d": 0.46, "Ir 5d": 0.33, "Ge 4s": 0.049, "Ge 4p": 0.27}}, "ground_state": {"method": "r²SCAN", "program": "our DFT code", "energy_above_hull_meV_per_atom": 43, "magnetic_order": "none"}, "notes_on_the_results": {"notes": ["Within 1.5 eV of the Fermi level the density of states, per eV and atom and averaged over about 0.1 eV, is highest (0.97) at the lower end of that range. Within 1.5 eV of the Fermi level it is lowest (0.30) at −0.80 eV."]}, "run_times": {"this_property": ["Our DFT code, r²SCAN single point with density of states, 2 runs (10 atoms, 324 k-points, 1,536-point k-mesh for the density of states): 39 to 43 s each on 16 vCPUs (AMD EPYC).", "Of these, the runs added for the analysis of the shells (methods run: r²SCAN) used 11 vCPU-minutes.", "Of these, the runs added for the analysis of the Fermi level (methods run: r²SCAN) used 10 vCPU-minutes.", "A calculation may also rest on runs that weren't added for it."]}}